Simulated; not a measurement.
{"formula": "ScHf5Rh6", "space_group": "Cmmm", "property": "Bader charges", "method": {"name": "r²SCAN, with Bader's analysis of the density", "program": "our DFT code", "known_error": "In our tests on over 100 crystals, our DFT code's and VASP's mean charges of an element differed by 0.01 e in the median, and by about 0.3 e at most, in perchlorates, where our DFT code's match a calculation with all the electrons."}, "notes": ["A Bader charge is not an oxidation state: in a salt it's usually smaller, and in an alloy it also counts how the atoms share the space.", "Our own script averages the atoms' charges, and gives any maximum of the density on a bond between two like atoms of a non-metal or metalloid to those atoms.", "Electrons between the atoms, as in an electride, count as an atom's unless the density has a maximum there.", "The values leave out spin–orbit coupling."], "values": {"mean_charges_e": {"Sc": 1.58, "Hf": 1.62, "Rh": -1.62}, "mean_basin_volumes_Å3": {"Sc": 10.2, "Hf": 13.3, "Rh": 21.5}}, "structure": {"cell": {"a": 4.551, "b": 13.654, "c": 6.621}, "sites": [["Sc", "2a", 0, 0, 0], ["Hf", "2d", 0, 0, 0.5], ["Hf", "4i", 0, 0.3347, 0], ["Hf", "4j", 0, 0.3336, 0.5], ["Rh", "4l", 0, 0.5, 0.254], ["Rh", "8n", 0, 0.1686, 0.2503]], "relaxed_in": "r²SCAN", "starting_structure": "a calculated one from the Alexandria database"}, "ground_state": {"method": "r²SCAN", "program": "our DFT code", "energy_above_hull_meV_per_atom": 53, "magnetic_order": "none"}, "run_times": {"this_property": ["Our DFT code, r²SCAN single point with Bader charges (12 atoms, 432 k-points): 60 s on 4 vCPUs (AMD EPYC)."]}}